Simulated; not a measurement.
{"formula": "Ca3Y2Mg4", "space_group": "P-3m1", "property": "orbital make-up of the electronic states", "method": {"name": "r²SCAN, with Löwdin's projections of the states", "program": "our DFT code", "known_error": "In our tests on 61 crystals, our DFT code and VASP agreed within 0.05 eV on a centre and 1 point on a share nine times in ten, but another choice of orbitals often changes a share by 10 to 60% of itself, and typically moves a centre by 0.1 eV, or by 0.3 for an early metal's d and 0.7 for a metal's p."}, "notes": ["Our DFT code projects the states on free atoms' orbitals, made orthogonal by Löwdin's method, and our own script averages over energy, so counts and shares are approximate.", "A shell's centre is the mean energy of the middle 80% of its filled states, over all its element's atoms, and its marks are the means around their 10% and 90% points. Its count includes its share of the bonds, so a formally empty shell has one too.", "Energies are from the Fermi level, and states are counted down to −17 eV. A shell may have gaps between its marks, so its centre is a mean and needn't be a level. Weight in a distant band can pull a mark far out, and the centre too.", "Densities of states are of both spins, and are converged to about 5%, except beside narrow peaks and in dips. Those at the Fermi level are averaged over about 0.1 eV, so beside a steep edge they take in its tail.", "The rest of the states lies in shells that aren't named, such as most elements' outer s, or in no orbital, as between the atoms. Most metals' empty p shells aren't projected on, so their neighbours' counts and shares take in part of that weight.", "The empty d shell of Ca is projected on for the shares, and not for the counts.", "The d shells of Ca and Y are wide enough to take in part of the neighbours' states, so their weight in the filled states and at the Fermi level can be too high."], "structure": {"cell": {"a": 5.548, "c": 10.366}, "sites": [["Ca", "1a", 0, 0, 0], ["Ca", "2d", "1/3", "2/3", 0.4235], ["Y", "2d", "1/3", "2/3", 0.7936], ["Mg", "2c", 0, 0, 0.3354], ["Mg", "2d", "1/3", "2/3", 0.1073]], "relaxed_in": "r²SCAN", "starting_structure": "a calculated one from the Alexandria database"}, "values": {"filled_shells": {"Y 4d": {"electrons_per_atom": 2.6, "centre_eV": -0.91, "lower_mark_eV": -2.5, "upper_mark_eV": -0.1}}, "states_at_the_fermi_level_per_eV_per_atom": 0.91, "mean_states_per_eV_per_atom_in_ranges_from_the_fermi_level": {"−1.5 to 0 eV": 0.73, "−0.3 to 0 eV": 0.95, "0 to 0.3 eV": 0.92, "0 to 1.5 eV": 0.86}, "shares_at_the_fermi_level_percent": {"Y 4d": 41, "Ca 3d": 27, "the rest": 32}, "states_at_the_fermi_level_per_eV_per_atom_of_its_element": {"Ca 3d": 0.73, "Y 4d": 1.66}}, "ground_state": {"method": "r²SCAN", "program": "our DFT code", "energy_above_hull_meV_per_atom": 69, "magnetic_order": "none"}, "notes_on_the_results": {"notes": ["Within 1.5 eV of the Fermi level the density of states, per eV and atom and averaged over about 0.1 eV, is highest (1.06) at the upper end of that range. Within 1.5 eV of the Fermi level it is lowest (0.43) at the lower end of that range."]}, "run_times": {"this_property": ["Our DFT code, r²SCAN single point with density of states, 2 runs (9 atoms, 256 k-points, 1,372-point k-mesh for the density of states): 24 to 27 s each on 16 vCPUs (Intel Xeon).", "Of these, the runs added for the analysis of the shells (methods run: r²SCAN) used 7.2 vCPU-minutes.", "Of these, the runs added for the analysis of the Fermi level (methods run: r²SCAN) used 6.4 vCPU-minutes.", "A calculation may also rest on runs that weren't added for it."]}}